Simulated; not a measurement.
{"what": "The passage of one Cr atom through monolayer h-BN with a four-atom hole (one N and its three neighbours) whose 6 rim atoms are replaced by O.", "series": ["Metals through monolayer h-BN with a four-atom hole (one N and its three neighbours) whose 6 rim atoms are replaced by O (the metal changes)", "Cr through openings in monolayer h-BN (the opening changes)"], "method": "Plane-wave PAW DFT in our DFT code, with a smooth cutoff about 540 eV, Gaussian smearing of 0.01 eV, a dipole correction and a search for lower electronic states at each minimum and top. Structures, and every value that names no other method, are from r²SCAN+rVV10 on Γ alone, at its own lattice constant. The values of HSE06+rVV10, rev-vdW-DF2, RPBE are single points at those structures, and not their own minima or saddles. HSE06's rVV10 has our DFT code's own fitted damping. RPBE has no dispersion. The periodic cell is neutral, with one guest, and the sheet free-standing, with no substrate, metal film or field. Energies are static, with no zero-point or thermal terms, and with collinear spin and no spin–orbit coupling.", "search": "The learned potential PET-MAD-S 1.6 proposed the structures: it dropped the atom on up to ten spots of each face (or of one, where they're alike) and put it at 16 random places in the sheet, all within 3.1 Å of the defect's middle. The minima and tops given here were then relaxed in r²SCAN+rVV10, with every atom free and the cell fixed, the tops by a climbing elastic band. The atom was also dropped into the widest channel, and straight over the potential's best landing, in r²SCAN+rVV10 itself. The path is the lowest over all those hops, which may be joined through copies by symmetry. Hops that looked far lower than the highest weren't climbed. No path was tried on which the atom stays behind in place of one of the sheet's, so a lower route may exist.", "lab_check": "The barriers are unchecked, as we found no measured one for a metal's passage through a known opening. Against related measurements, mostly on supported sheets or bulk crystals, r²SCAN+rVV10 missed two of our marks. Taking a top under the free atom's energy plus 0.3 eV as passable, it gave 4 of 5 reported outcomes (3 of them inferred with DFT's help), but not the only one that was blocked, Au at bilayer silica. For K on graphene it gave a binding 46% (0.46 eV) stronger, and a height just over 7% lower, than those on graphite, against marks of 25% and 7%. It met our marks on 6 bond lengths in graphene's holes (1.2% off on average; 4 are EXAFS fits of N-doped carbon powders) and on adatoms' sites and magnetism (5 of 6 right, but not Co's site).", "known_errors": "The search can miss a lower path or minimum. A second one, with other random starts and twice the effort, moved 5 of 58 random cases' barriers by over 0.1 eV: one down by 0.4 eV (53%), and four up by 8 to 14%. Another learned potential led DFT to a barrier over 0.1 eV lower in 2 of 27 (by 4 to 5%), and to such a deeper minimum in 1 of 28 (by 7% of its binding). Cells about twice as large moved 10 barriers by 0.05 eV on average (1.5% of their mean, but 45% of the smallest), and their binding energies by up to 7%, though the cases that depend most on the k-mesh weren't among them. In 4 cases VASP, on the same structures, differed by up to 0.02 eV in the barrier (at most 8%) and up to 0.13 eV in the binding energy (29% of that one).", "definitions": "A minimum counts if the guest has pulled none of the sheet's atoms from its place and lies within 3.9 Å of the defect's axis, or else only where no other was found. A landing is the lowest such one that an atom dropped from that side relaxed into, which can lie within the sheet, or at which the proposed paths stopped at over 0.5 Å from the middle on that side, if the way from there has the same top. A barrier is the path's top over that landing, so it leaves out the energy to get away again afterwards. The binding energy is the free atom's and the empty sheet's, less that of the deepest minimum that counts, which needn't lie on the path. A height is over the sheet's middle plane, as that lies about the atom. The solid metal is antiferromagnetic bcc Cr.", "empty_sheet": {"cell": "B33O6N29", "unstrained_lattice_constant_A": 2.499, "faces_are_alike": true, "widest_straight_channel_radius_to_the_nuclei_A": 2.56, "buckling_A": 0.01, "cell_moment_muB": {"r²SCAN+rVV10": 0.0, "HSE06+rVV10": 0.0, "rev-vdW-DF2": 0.0, "RPBE": 0.0}, "highest_filled_and_lowest_empty_level_from_the_upper_vacuum_eV": {"r²SCAN+rVV10": [-6.24, -0.85], "HSE06+rVV10": [-6.8, -1.04]}, "about": "This is the lowest form that was found from starts near the plain cut. One whose atoms have hopped to other sites could be lower.", "largest_move_as_the_opening_relaxed_A": 0.1}, "free_atom_moment_muB": {"r²SCAN+rVV10": 6.0, "HSE06+rVV10": 6.0, "rev-vdW-DF2": 6.0, "RPBE": 6.0}, "energies": {"barrier_from_above_eV": {"r²SCAN+rVV10": 0.67, "HSE06+rVV10": 0.55, "rev-vdW-DF2": 0.46, "RPBE": 0.8}, "binding_energy_eV": {"r²SCAN+rVV10": 0.44, "HSE06+rVV10": 0.31, "rev-vdW-DF2": 0.35, "RPBE": -0.12}, "top_over_the_free_atom_eV": {"r²SCAN+rVV10": 0.23, "HSE06+rVV10": 0.24, "rev-vdW-DF2": 0.11, "RPBE": 0.92}, "deepest_minimum_over_the_solid_metal_eV": {"r²SCAN+rVV10": 3.31}, "top_over_the_solid_metal_eV": {"r²SCAN+rVV10": 3.98}, "deepest_minimum_over_an_adatom_on_the_perfect_sheet_eV": {"r²SCAN+rVV10": -0.18, "HSE06+rVV10": -0.12, "rev-vdW-DF2": -0.11, "RPBE": -0.01}, "top_over_an_adatom_on_the_perfect_sheet_eV": {"r²SCAN+rVV10": 0.49, "HSE06+rVV10": 0.43, "rev-vdW-DF2": 0.35, "RPBE": 0.79}}, "agreement": {"barrier_from_above": "The 4 functionals span 0.34 eV (51% of r²SCAN+rVV10's value), and agree on the sign.", "binding_energy": "The 4 functionals span 0.56 eV (127% of r²SCAN+rVV10's value), and differ in sign.", "top_over_the_free_atom": "The 4 functionals span 0.81 eV (352% of r²SCAN+rVV10's value), and agree on the sign."}, "rates": {"about": "log₁₀ of the passages a second of an atom at the upper landing, by Arrhenius's law with an assumed, and not calculated, attempt frequency of 10¹³ per second. It leaves out getting away on the far side, and the atom's leaving by easier ways.", "at_100_C": {"r²SCAN+rVV10": 4.0, "HSE06+rVV10": 5.6, "rev-vdW-DF2": 6.8, "RPBE": 2.2, "spread_in_decades": 4.6}, "at_400_C": {"r²SCAN+rVV10": 8.0, "HSE06+rVV10": 8.9, "rev-vdW-DF2": 9.6, "RPBE": 7.0, "spread_in_decades": 2.5}}, "landing_from_above": {"height_A": 1.51, "nearest_neighbours_A": {"O": [2.97, 2.97, 2.98, 2.98, 2.98, 2.98], "B": [3.29, 3.3, 3.3]}, "guest_hirshfeld_moment_muB": 5.61, "guest_bader_charge_e": 0.14, "largest_move_of_a_sheet_atom_A": 0.05, "cell_moment_muB": {"r²SCAN+rVV10": 6.0, "HSE06+rVV10": 6.0, "rev-vdW-DF2": 6.0, "RPBE": 6.0}, "highest_filled_and_lowest_empty_level_from_the_upper_vacuum_eV": {"r²SCAN+rVV10": [-3.0, -1.35], "HSE06+rVV10": [-3.24, -1.53]}}, "top_of_the_path": {"height_A": -0.0, "nearest_neighbours_A": {"O": [2.55, 2.55, 2.55, 2.56, 2.56, 2.56], "B": [2.95, 2.96, 2.96]}, "guest_hirshfeld_moment_muB": 5.01, "guest_bader_charge_e": 0.63, "largest_move_of_a_sheet_atom_A": 0.03, "cell_moment_muB": {"r²SCAN+rVV10": 6.0, "HSE06+rVV10": 6.0, "rev-vdW-DF2": 5.26, "RPBE": 5.37}, "highest_filled_and_lowest_empty_level_from_the_upper_vacuum_eV": {"r²SCAN+rVV10": [-1.83, -1.35], "HSE06+rVV10": [-1.88, -1.53]}, "energy_of_bending_the_sheet_alone_eV": 0.09}, "path": {"about": "From above to below, in r²SCAN+rVV10. Energies count from the landing from above, and the images' include the smearing's entropy.", "steps": [{"minimum_eV": 0.0, "height_A": 1.51, "nearest_neighbours_A": {"O": [2.97, 2.97, 2.98, 2.98, 2.98, 2.98], "B": [3.29, 3.3, 3.3]}}, {"hop": "climbed", "top_eV": 0.67, "images_height_A": [1.51, 0.79, -0.0, -0.5, -1.06, -1.51], "images_eV": [0.0, 0.21, 0.67, 0.44, 0.08, 0.0], "images_cell_moment_muB": [6.0, 6.0, 6.0, 6.0, 6.0, 6.0]}, {"minimum_eV": 0.0, "height_A": -1.51, "nearest_neighbours_A": {"O": [2.97, 2.97, 2.98, 2.98, 2.98, 2.98], "B": [3.29, 3.3, 3.3]}}], "crosses_this_far_from_the_axis_A": 0.0}, "structures": {"about": "Cartesian positions in Å, from r²SCAN+rVV10, of the guest and of 24 of the sheet's atoms about its way.", "cell": [[14.996, 0.0, 0.0], [-7.498, 12.987, 0.0], [0.0, 0.0, 14.0]], "empty": ["B -2.44 2.88 0.00", "O -1.20 2.26 0.00", "N -2.49 4.33 0.00", "B 1.28 -3.55 0.00", "O 1.35 -2.17 0.00", "O 2.56 -0.09 0.00", "B 0.00 2.93 0.00", "O 1.20 2.26 0.00", "N 0.00 4.36 0.00", "B 2.53 -1.46 0.00", "N 3.78 -2.18 0.00", "B 3.71 0.67 0.00", "B 2.44 2.88 0.00", "N 3.68 2.13 0.00", "N -4.99 -0.01 0.00", "N -2.50 -4.32 0.00", "N -3.78 -2.18 0.00", "B -3.71 0.67 0.00", "O -2.56 -0.09 0.00", "N -3.68 2.13 0.00", "B -1.28 -3.55 0.00", "N 0.00 -4.25 0.00", "B -2.53 -1.46 0.00", "O -1.35 -2.17 0.00"], "landing_from_above": ["Cr 0.00 0.00 1.48", "B -2.44 2.88 -0.02", "O -1.20 2.26 -0.05", "N -2.49 4.33 0.00", "B 1.28 -3.55 -0.02", "O 1.35 -2.17 -0.04", "O 2.55 -0.09 -0.04", "B 0.00 2.93 -0.03", "O 1.20 2.26 -0.05", "N 0.00 4.36 0.00", "B 2.54 -1.47 -0.02", "N 3.78 -2.18 0.00", "B 3.71 0.67 -0.01", "B 2.44 2.88 -0.02", "N 3.68 2.13 -0.01", "N -4.99 -0.01 0.00", "N -2.50 -4.32 0.00", "N -3.78 -2.18 0.00", "B -3.71 0.67 -0.02", "O -2.55 -0.09 -0.05", "N -3.68 2.13 -0.02", "B -1.28 -3.55 -0.02", "N 0.00 -4.25 -0.02", "B -2.54 -1.47 -0.03", "O -1.35 -2.17 -0.05"], "top_of_the_path": ["Cr 0.00 0.00 0.00", "B -2.44 2.89 0.00", "O -1.19 2.26 0.00", "N -2.49 4.33 0.00", "B 1.28 -3.56 0.00", "O 1.36 -2.16 0.00", "O 2.55 -0.10 0.00", "B 0.00 2.96 0.00", "O 1.19 2.26 0.00", "N 0.00 4.37 0.00", "B 2.56 -1.48 0.00", "N 3.79 -2.19 0.00", "B 3.72 0.67 0.00", "B 2.44 2.89 0.00", "N 3.68 2.13 0.00", "N -4.99 -0.01 0.00", "N -2.50 -4.32 0.00", "N -3.79 -2.19 0.00", "B -3.72 0.67 0.00", "O -2.55 -0.10 0.00", "N -3.68 2.13 0.00", "B -1.28 -3.56 0.00", "N 0.00 -4.25 0.00", "B -2.56 -1.48 0.00", "O -1.36 -2.16 0.00"]}, "run_times": ["relaxation with r²SCAN+rVV10 in our DFT code (2 atoms): 4 s on 8 vCPUs (AMD EPYC).", "starting structures, relaxed by the learned potential PET-MAD-S 1.6 (68 atoms): 58 s on 4 vCPUs (AMD EPYC).", "r²SCAN+rVV10 relaxations in our DFT code, with searches for lower electronic states, 10 runs (68 to 69 atoms): 30 to 204 s each on 16 vCPUs (AMD EPYC, Intel Xeon).", "a search for resting places and paths, by the learned potential PET-MAD-S 1.6 (69 atoms): 82 s on 8 vCPUs (Intel Xeon).", "r²SCAN+rVV10 climbing elastic band in our DFT code, with a search for lower electronic states at its top (69 atoms): 1,002 s on 16 vCPUs (Intel Xeon).", "single points in our DFT code, with searches for lower electronic states, by r²SCAN+rVV10, rev-vdW-DF2, RPBE, 4 runs (1 to 69 atoms): 54 to 417 s each on 16 vCPUs (AMD EPYC, Intel Xeon).", "HSE06+rVV10 single point in our DFT code, started from r²SCAN+rVV10's, with searches for lower electronic states, 2 runs (69 atoms): 402 to 1,312 s each on 16 vCPUs (AMD EPYC, Intel Xeon).", "single points in our DFT code, with searches for lower electronic states, by r²SCAN+rVV10 (68 atoms): 37 s on 16 vCPUs (Intel Xeon).", "HSE06+rVV10 single point in our DFT code, started from r²SCAN+rVV10's, with searches for lower electronic states (1 atoms): 17 s on one H200.", "HSE06+rVV10 single point in our DFT code, started from r²SCAN+rVV10's, with searches for lower electronic states (68 atoms): 20 s on one H100.", "r²SCAN+rVV10 relaxation of the solid metal in our DFT code (2 atoms): 28 s on 8 vCPUs (AMD EPYC)."]}